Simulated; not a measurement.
{"formula": "SiSCl", "space_group": "P-1", "property": "spin–orbit splittings at the band edges", "method": {"name": "r²SCAN with spin–orbit coupling", "program": "dft", "known_error": "In our tests on 11 semiconductors with no atom heavier than tellurium, r²SCAN's split-off energies were typically 5% under the measured ones (in Carrier and Wei, arXiv:cond-mat/0403409), while its gaps are usually too narrow, and its spin splittings have had only one test against measurement (Sakano et al., arXiv:1205.3005)."}, "notes": ["The bands, and so the gap, were made self-consistent with spin–orbit coupling, with no atom moved.", "The crystal has an inversion, which with time reversal keeps every level twofold, so no band's spins are split.", "Coordinates of k are in the reciprocal axes of the conventional cell.", "The remaining notes are on the crystal's structure and ground state.", "The gap in r²SCAN+rVV10 is typically 20 to 30% too narrow, by our tests."], "values": {"r²SCAN_gap_without_the_coupling_eV": 2.77, "r²SCAN_gap_with_the_coupling_eV": 2.77, "valence_top_at": "zone-boundary point k = (0.5, 0.5, 0)", "conduction_bottom_at": "zone-boundary point k = (0, 0.5, 0)", "valence_spin_splitting_meV": 0, "valence_spin_splitting_coefficient_α_eV_Å": 0, "conduction_spin_splitting_meV": 0, "conduction_spin_splitting_coefficient_α_eV_Å": 0}, "structure": {"cell": {"a": 4.53, "b": 6.275, "c": 6.008, "alpha": 74.28, "beta": 82.98, "gamma": 73.12}, "sites": [["Si", "2i", 0.2337, 0.4405, 0.0913], ["S", "2i", 0.3913, 0.725, 0.11], ["Cl", "2i", 0.1658, 0.2301, 0.4075]], "relaxed_in": "r²SCAN+rVV10", "starting_structure": "a calculated one from the Alexandria database"}, "ground_state": {"method": "r²SCAN+rVV10", "program": "dft", "energy_above_hull_meV_per_atom": 45, "magnetic_order": "none"}, "notes_on_the_results": {"notes": ["Without the coupling, neither edge is a threefold level that lies clear of the other bands, so no split-off energy is given."]}, "run_times": {"this_property": ["r²SCAN single point, 2 runs (6 atoms): 8 s (72 k-points) and 16 s (270 k-points) on 4 vCPUs (Intel Xeon).", "r²SCAN single point with band energies (6 atoms, 72 k-points, bands at 213 k-points): 6 s on 16 vCPUs (Intel Xeon).", "r²SCAN single point with band energies (6 atoms, 72 k-points, bands at 29 k-points): 10 s on 4 vCPUs (Intel Xeon).", "r²SCAN+SOC single point with band energies (6 atoms, 72 k-points, with a search for the band edges over many further k-points): 7 s on 16 vCPUs (Intel Xeon).", "Together these used 5.7 vCPU-minutes."]}}